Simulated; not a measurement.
{"formula": "Cd4BeS5", "space_group": "I-4", "property": "quasiparticle band gap", "method": {"name": "G₀W₀ from r²SCAN, without phonons or spin–orbit coupling, but for the values that name the coupling", "program": "dft", "known_error": "In our tests on 44 semiconductors without heavy atoms, none an oxide, G₀W₀ from r²SCAN missed the measured band gap by 0.15 eV on average, and was more often too wide."}, "notes": ["For the gap with spin–orbit coupling, each band edge is moved as the coupling moves it in r²SCAN.", "The DFT code gives the quasiparticle levels, and our own scripts extrapolate them in plane waves and k-points and interpolate them onto a denser mesh of k-points."], "values": {"band_gap_eV": 2.91, "gap_type": "direct", "valence_top_at": "Γ", "conduction_bottom_at": "Γ", "least_direct_gap_eV": 2.91, "numerical_error_eV": 0.07, "quasiparticle_weight_at_valence_top": 0.77, "quasiparticle_weight_at_conduction_bottom": 0.81, "gap_between_the_same_states_in_r²SCAN_eV": 2.04, "gap_between_the_same_states_with_bare_exchange_eV": 8.5, "band_gap_with_spin_orbit_eV": 2.9, "least_direct_gap_with_spin_orbit_eV": 2.9}, "structure": {"cell": {"a": 8.922, "c": 5.691}, "sites": [["Cd", "8g", 0.1045, 0.2902, 0.4999], ["Be", "2a", 0, 0, 0], ["S", "2c", 0, 0.5, 0.25], ["S", "8g", 0.0837, 0.8217, 0.786]], "relaxed_in": "r²SCAN", "starting_structure": "a calculated one, made by putting other elements into a structure from the Materials Project or the Crystallography Open Database and relaxing it with the learned potential PET-OMat"}, "ground_state": {"method": "r²SCAN", "program": "dft", "energy_above_hull_meV_per_atom": 25, "band_gap_eV": 2.04, "magnetic_order": "none"}, "notes_on_the_results": {"notes": ["On 24 k-points, with the screening and the empty bands cut off at 100 eV, G₀W₀'s gap is an unconverged 2.71 eV. Extrapolating the mesh, from 8 and 24 points, changes that by +0.06 eV. Extrapolating the basis, by runs with harder PAW files and cutoffs of up to 260 eV on a coarser mesh, and by a remainder that is fitted to higher cutoffs in small cells, changes it by +0.15 eV. The numerical error is about ±0.07 eV, mostly from the basis.", "Spin–orbit coupling changes r²SCAN's gap by under 0.02 eV."]}, "run_times": {"this_property": ["G₀W₀@r²SCAN quasiparticle energies with their ground state, 5 runs (10 atoms): from 14 s (3 k-points, 570 bands, 100 eV screening cutoff) to 54 s (24 k-points, 570 bands, 100 eV screening cutoff) on 4 vCPUs (AMD EPYC), summing to 2.8 min.", "G₀W₀@r²SCAN quasiparticle energies with their ground state (10 atoms, 3 k-points, 2,213 bands, 260 eV screening cutoff): 42 s on 16 vCPUs (AMD EPYC).", "r²SCAN single point with band energies (10 atoms, 45 k-points, bands at 4 k-points): 10 s on 4 vCPUs (AMD EPYC).", "r²SCAN+SOC single point with band energies (10 atoms, 45 k-points, with a search for the band edges over many further k-points): 13 s on 16 vCPUs (AMD EPYC).", "Together these used 26 vCPU-minutes."]}}